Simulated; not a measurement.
{"formula": "RbAuSe", "space_group": "Cmcm", "property": "spin–orbit splittings at the band edges", "method": {"name": "r²SCAN with spin–orbit coupling", "program": "dft", "known_error": "In our tests on 11 semiconductors with no atom heavier than tellurium, r²SCAN's split-off energies were typically 5% under the measured ones (in Carrier and Wei, arXiv:cond-mat/0403409), while its gaps are usually too narrow, and its spin splittings have had only one test against measurement (Sakano et al., arXiv:1205.3005)."}, "notes": ["The bands, and so the gap, were made self-consistent with spin–orbit coupling, with no atom moved.", "The crystal has an inversion, which with time reversal keeps every level twofold, so no band's spins are split.", "Coordinates of k are in the reciprocal axes of the conventional cell.", "The remaining notes are on the crystal's structure and ground state.", "The gap in r²SCAN+rVV10 is typically 20 to 30% too narrow, by our tests.", "With spin–orbit coupling a gap in r²SCAN+rVV10 is usually too narrow, so it needn't be nearer the real one than the gap without."], "values": {"r²SCAN_gap_without_the_coupling_eV": 2.15, "r²SCAN_gap_with_the_coupling_eV": 2.05, "valence_top_at": "zone-boundary point k = (0, 1, 0)", "conduction_bottom_at": "near k = (0.01, 0.15, 0)", "valence_spin_splitting_meV": 0, "valence_spin_splitting_coefficient_α_eV_Å": 0, "conduction_spin_splitting_meV": 0, "conduction_spin_splitting_coefficient_α_eV_Å": 0}, "structure": {"cell": {"a": 6.719, "b": 8.348, "c": 6.688}, "sites": [["Rb", "4c", 0, 0.3686, 0.25], ["Au", "4a", 0, 0, 0], ["Se", "4c", 0, 0.788, 0.25]], "relaxed_in": "r²SCAN+rVV10", "starting_structure": "a measured one from the Crystallography Open Database"}, "ground_state": {"method": "r²SCAN+rVV10", "program": "dft", "energy_above_hull_meV_per_atom": 0, "magnetic_order": "none"}, "notes_on_the_results": {"notes": ["Without the coupling, neither edge is a threefold level that lies clear of the other bands, so no split-off energy is given."]}, "run_times": {"this_property": ["r²SCAN single point, 2 runs (6 atoms): 6 s (60 k-points) and 6 s (192 k-points) on 4 vCPUs (AMD EPYC).", "r²SCAN single point with band energies, 4 runs (6 atoms, 60 k-points): from 6 s to 8 s (both of those: bands at 16 k-points) on 4 vCPUs (AMD EPYC), summing to 29 s.", "r²SCAN+SOC single point with band energies (6 atoms, 60 k-points, with a search for the band edges over many further k-points): 9 s on 16 vCPUs (AMD EPYC).", "Together these used 5.1 vCPU-minutes."]}}